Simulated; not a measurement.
{"formula": "PdTeS", "space_group": "C2/m", "property": "plasma frequency and Fermi velocity", "method": {"name": "r²SCAN", "program": "The DFT code and BoltzTraP2 26.3.1", "known_error": "In our tests on 28 metals, its plasma frequencies missed the measured ones by 13% in the median and were mostly too high, most of all in the magnets Fe and FeSn, at 1.7 and 2.6 times the measured."}, "notes": ["BoltzTraP2 interpolated the bands from 1217 irreducible k-points. The sums over the Fermi surface are at 300 K, without spin–orbit coupling. The plasma frequency is Drude's, unscreened. All electrons are taken to have one mean free path λ, which isn't calculated. Correlations that make electrons heavier are left out."], "caution": "Some of these results are doubtful; see the notes after them.", "values": {"plasma_frequency_eV": 4.53, "rms_fermi_velocity_1e5_m_per_s": 7.32, "resistivity_times_mean_free_path_1e-16_ohm_m2": 19.7, "lowest_plasma_frequency_eV": 1.49, "highest_plasma_frequency_eV": 7.44, "resistivity_times_mean_free_path_along_best_axis_1e-16_ohm_m2": 8.05, "resistivity_times_mean_free_path_along_worst_axis_1e-16_ohm_m2": 91.2}, "structure": {"cell": {"a": 13.05, "b": 3.735, "c": 5.673, "beta": 101.54}, "sites": [["Pd", "4i", 0.1634, 0, 0.2096], ["Te", "4i", 0.1901, 0, 0.7234], ["S", "4i", 0.459, 0, 0.8243]], "relaxed_in": "r²SCAN", "starting_structure": "a calculated one from the Alexandria database"}, "ground_state": {"method": "r²SCAN", "program": "dft", "energy_above_hull_meV_per_atom": 38, "magnetic_order": "none"}, "notes_on_the_results": {"notes": ["The plasma frequency is 7.44 eV along c, 1.98 along b and 1.49 normal to the bc plane, with a root mean square of 4.53. On their own k-mesh, these sums have 0.33 states per eV and atom at the Fermi level.", "The resistivity times λ is 8.05 × 10⁻¹⁶ Ω m² along c, 59.8 along b and 91.2 normal to the bc plane, with a harmonic mean of 19.7.", "Its free electrons move almost only along one direction. Such a metal often opens a gap by a Peierls distortion, which needs a larger cell or less symmetry than the relaxation allows."]}, "run_times": {"this_property": ["r²SCAN single point with band energies, 5 runs (6 atoms, 360 k-points): from 8 s (bands at 168 k-points) to 18 s (bands at 1,217 k-points) on 16 vCPUs (AMD EPYC), summing to 60 s.", "BoltzTraP2, band interpolation and Boltzmann transport, 3 runs (6 atoms, 5 bands): from 5 s (168 irreducible k-points) to 8 s (1,217 irreducible k-points) on 4 vCPUs (AMD EPYC), summing to 19 s.", "Together these used 17 vCPU-minutes."]}}